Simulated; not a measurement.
{"formula": "Na6Mg(SO4)4", "space_group": "P2_1/c", "property": "phonon spectrum", "method": {"name": "harmonic phonons by finite displacements in r²SCAN", "program": "The DFT code for the forces and phonopy 4.13 for the interpolation, with our own scripts for the force constants and sums", "known_error": "In our tests of r²SCAN on insulators without moments, the highest optical frequency at Γ, without any longitudinal shift, was typically 1.3% from the measured one (91 crystals) and the entropy at 298 K 1.2% (62), with nine in ten within about 6 and 4%, but one soft polar mode was 30% too low."}, "notes": ["The force constants are from frozen waves at 8 distinct wavevectors, on a superlattice that is at least 16 Å across.", "The LO–TO splitting is from Born charges and ε∞ found by perturbation theory with r²SCAN.", "The optical frequencies at Γ are without the shift of the longitudinal modes.", "The sums over the modes are given whether or not the crystal survives to each temperature, and leave out anharmonicity and thermal expansion.", "An instability between the calculated wavevectors could be missed, as could a weak one to a uniform strain.", "The Debye temperature is that of a Debye spectrum with the same mean frequency, and can lie far from the usual one, which rests on the sound waves.", "The dispersion's lines are in the reciprocal axes of the conventional cell, and run from Γ up to the wave that doubles the primitive cell. A point with * is interpolated, which is least sure for the lowest branches, and can make a real mode imaginary. At ζ = 0 the longitudinal modes have their shift for that direction. Only the lowest and the highest modes are listed, and … stands for the rest.", "Wavevectors q are in the reciprocal axes of the conventional cell.", "The remaining notes are on the crystal's structure and ground state.", "The gap in r²SCAN is typically 20 to 30% too narrow, by our tests."], "values": {"has_imaginary_modes": false, "highest_frequency_cm-1": 1228, "optical_frequencies_at_gamma_cm-1": [44, 68, 71, 73, 77, 78, 91, 92, 93, 94, 96, 100, 103, 103, 106, 109, 113, 113, 115, 116, 119, 124, 131, 131, 134, 135, 135, 136, 138, 142, 144, 145, 146, 149, 151, 151, 156, 157, 158, 159, 163, 163, 163, 176, 176, 178, 178, 180, 186, 187, 190, 191, 194, 197, 198, 199, 204, 206, 209, 210, 210, 212, 216, 222, 224, 224, 227, 227, 229, 229, 232, 232, 239, 248, 257, 259, 259, 264, 267, 271, 272, 286, 305, 328, 335, 342, 350, 443, 446, 446, 447, 448, 452, 453, 454, 470, 474, 474, 475, 477, 477, 479, 485, 594, 595, 600, 604, 610, 612, 613, 614, 615, 617, 618, 618, 622, 623, 628, 629, 630, 631, 633, 637, 639, 642, 642, 646, 993, 994, 995, 995, 1004, 1007, 1007, 1007, 1070, 1074, 1081, 1089, 1094, 1100, 1104, 1119, 1122, 1127, 1138, 1151, 1154, 1155, 1155, 1160, 1163, 1164, 1179, 1188, 1189, 1196, 1203, 1224], "highest_longitudinal_frequency_at_gamma_cm-1": 1228, "frequencies_at_zone_boundary_cm-1": {"q = (0, 1/2, 0)": [40, 40, 51, 51, 65, 65, 77, 77, 84, 84, 90, 90, 93, 93, 100, 100, 102, 102, 108, 108, 110, 110, 121, 121, 125, 125, 129, 129, 135, 135, 138, 138, 139, 139, 145, 145, 147, 147, 152, 152, 159, 159, 167, 167, 169, 169, 174, 174, 183, 183, 186, 186, 189, 189, 195, 195, 195, 195, 200, 200, 208, 208, 213, 213, 216, 216, 220, 220, 225, 225, 228, 228, 233, 233, 237, 237, 259, 259, 263, 263, 266, 266, 268, 268, 305, 305, 330, 330, 361, 361, 445, 445, 447, 447, 451, 451, 452, 452, 471, 471, 475, 475, 477, 477, 484, 484, 594, 594, 602, 602, 613, 613, 614, 614, 616, 616, 618, 618, 626, 626, 629, 629, 630, 630, 633, 633, 641, 641, 645, 645, 994, 994, 995, 995, 1006, 1006, 1007, 1007, 1077, 1077, 1085, 1085, 1095, 1095, 1117, 1117, 1132, 1132, 1143, 1143, 1146, 1146, 1159, 1159, 1173, 1173, 1192, 1192, 1200, 1200, 1226, 1226], "q = (1/2, 0, 0)": [45, 48, 56, 60, 61, 69, 73, 75, 83, 85, 87, 90, 90, 100, 100, 104, 105, 108, 108, 111, 111, 113, 116, 116, 119, 128, 131, 131, 133, 137, 138, 141, 142, 143, 145, 146, 151, 151, 152, 152, 157, 157, 163, 164, 164, 171, 176, 180, 181, 183, 184, 185, 186, 186, 192, 192, 197, 200, 201, 205, 205, 209, 210, 210, 212, 215, 217, 222, 222, 224, 226, 227, 232, 235, 236, 247, 250, 253, 255, 264, 267, 270, 273, 286, 287, 306, 326, 336, 351, 366, 441, 445, 446, 448, 449, 451, 454, 455, 470, 471, 475, 476, 476, 479, 481, 481, 594, 596, 599, 603, 610, 613, 614, 614, 615, 617, 620, 620, 623, 623, 628, 630, 632, 633, 633, 638, 638, 641, 642, 647, 993, 994, 995, 996, 1004, 1007, 1007, 1007, 1075, 1076, 1088, 1100, 1101, 1107, 1114, 1123, 1124, 1136, 1138, 1144, 1146, 1154, 1159, 1162, 1172, 1182, 1184, 1195, 1199, 1201, 1211, 1211], "q = (0, 0, 1/2)": [51, 51, 61, 61, 73, 73, 77, 77, 80, 80, 91, 91, 95, 95, 102, 102, 106, 106, 112, 112, 116, 116, 117, 117, 126, 126, 130, 130, 134, 134, 136, 136, 139, 139, 146, 146, 150, 150, 153, 153, 159, 159, 162, 162, 169, 169, 175, 175, 183, 183, 185, 185, 187, 187, 194, 194, 196, 196, 201, 201, 205, 205, 209, 209, 216, 216, 219, 219, 224, 224, 227, 227, 234, 234, 241, 241, 255, 255, 261, 261, 265, 265, 271, 271, 300, 300, 341, 341, 343, 343, 443, 443, 448, 448, 451, 451, 453, 453, 472, 472, 475, 475, 478, 478, 480, 480, 598, 598, 603, 603, 611, 611, 614, 614, 616, 616, 617, 617, 624, 624, 630, 630, 636, 636, 638, 638, 639, 639, 644, 644, 994, 994, 995, 995, 1006, 1006, 1007, 1007, 1076, 1076, 1090, 1090, 1093, 1093, 1115, 1115, 1130, 1130, 1141, 1141, 1145, 1145, 1166, 1166, 1170, 1170, 1200, 1200, 1205, 1205, 1216, 1216], "q = (1/2, 0, 1/2)": [52, 52, 59, 59, 71, 71, 78, 78, 84, 84, 86, 86, 94, 94, 96, 96, 106, 106, 112, 112, 117, 117, 125, 125, 126, 126, 128, 128, 137, 137, 139, 139, 141, 141, 144, 144, 147, 147, 151, 151, 156, 156, 163, 163, 168, 168, 173, 173, 183, 183, 188, 188, 191, 191, 192, 192, 198, 198, 201, 201, 207, 207, 213, 213, 214, 214, 218, 218, 224, 224, 227, 227, 231, 231, 239, 239, 252, 252, 261, 261, 269, 269, 271, 271, 304, 304, 331, 331, 349, 349, 444, 444, 448, 448, 449, 449, 454, 454, 472, 472, 475, 475, 477, 477, 479, 479, 597, 597, 601, 601, 611, 611, 614, 614, 616, 616, 619, 619, 623, 623, 630, 630, 634, 634, 637, 637, 640, 640, 645, 645, 994, 994, 995, 995, 1005, 1005, 1007, 1007, 1076, 1076, 1086, 1086, 1099, 1099, 1116, 1116, 1131, 1131, 1142, 1142, 1149, 1149, 1158, 1158, 1179, 1179, 1195, 1195, 1205, 1205, 1214, 1214], "q = (1/2, 1/2, 0)": [53, 53, 64, 64, 70, 70, 79, 79, 83, 83, 87, 87, 91, 91, 98, 98, 104, 104, 108, 108, 112, 112, 115, 115, 122, 122, 130, 130, 133, 133, 137, 137, 141, 141, 145, 145, 148, 148, 157, 157, 160, 160, 161, 161, 171, 171, 176, 176, 181, 181, 184, 184, 189, 189, 192, 192, 197, 197, 201, 201, 207, 207, 209, 209, 219, 219, 220, 220, 225, 225, 226, 226, 230, 230, 236, 236, 257, 257, 262, 262, 269, 269, 271, 271, 305, 305, 338, 338, 349, 349, 443, 443, 446, 446, 452, 452, 454, 454, 469, 469, 474, 474, 479, 479, 482, 482, 594, 594, 602, 602, 612, 612, 614, 614, 616, 616, 621, 621, 625, 625, 629, 629, 631, 631, 632, 632, 642, 642, 645, 645, 994, 994, 996, 996, 1006, 1006, 1007, 1007, 1078, 1078, 1093, 1093, 1095, 1095, 1115, 1115, 1134, 1134, 1144, 1144, 1154, 1154, 1159, 1159, 1165, 1165, 1190, 1190, 1209, 1209, 1212, 1212], "q = (0, 1/2, 1/2)": [55, 55, 69, 69, 74, 74, 80, 80, 83, 83, 90, 90, 93, 93, 104, 104, 108, 108, 110, 110, 116, 116, 118, 118, 122, 122, 123, 123, 127, 127, 129, 129, 136, 136, 148, 148, 149, 149, 156, 156, 160, 160, 164, 164, 174, 174, 176, 176, 184, 184, 187, 187, 190, 190, 194, 194, 196, 196, 204, 204, 207, 207, 211, 211, 212, 212, 218, 218, 224, 224, 229, 229, 229, 229, 235, 235, 255, 255, 264, 264, 265, 265, 277, 277, 295, 295, 338, 338, 347, 347, 444, 444, 446, 446, 451, 451, 452, 452, 472, 472, 475, 475, 477, 477, 482, 482, 598, 598, 602, 602, 612, 612, 612, 612, 616, 616, 619, 619, 623, 623, 630, 630, 635, 635, 639, 639, 639, 639, 643, 643, 994, 994, 995, 995, 1006, 1006, 1007, 1007, 1077, 1077, 1089, 1089, 1100, 1100, 1106, 1106, 1135, 1135, 1140, 1140, 1153, 1153, 1157, 1157, 1168, 1168, 1201, 1201, 1206, 1206, 1217, 1217], "q = (1/2, 1/2, 1/2)": [55, 55, 71, 71, 74, 74, 75, 75, 81, 81, 90, 90, 98, 98, 99, 99, 106, 106, 109, 109, 112, 112, 114, 114, 126, 126, 127, 127, 133, 133, 134, 134, 136, 136, 146, 146, 149, 149, 156, 156, 158, 158, 164, 164, 164, 164, 178, 178, 180, 180, 189, 189, 190, 190, 197, 197, 198, 198, 206, 206, 208, 208, 213, 213, 214, 214, 216, 216, 224, 224, 227, 227, 232, 232, 232, 232, 258, 258, 259, 259, 267, 267, 272, 272, 298, 298, 331, 331, 357, 357, 444, 444, 447, 447, 451, 451, 452, 452, 470, 470, 475, 475, 478, 478, 480, 480, 598, 598, 601, 601, 611, 611, 614, 614, 616, 616, 618, 618, 624, 624, 630, 630, 633, 633, 639, 639, 641, 641, 644, 644, 994, 994, 995, 995, 1006, 1006, 1007, 1007, 1075, 1075, 1088, 1088, 1103, 1103, 1108, 1108, 1136, 1136, 1141, 1141, 1149, 1149, 1156, 1156, 1176, 1176, 1194, 1194, 1209, 1209, 1214, 1214]}, "dispersion_cm-1": {"(ζ, 0, 0)": {"ζ = 0": [0, 0, 0, 44, 68, 73, 76, 77, 78, 91, 92, 94, 94, 96, 100, 103, 103, "…", 1188, 1189, 1196, 1203, 1203, 1224], "ζ = 1/4*": [24, 27, 43, 57, 69, 69, 74, 76, 78, 86, 90, 90, 96, 97, 102, "…", 1192, 1197, 1203, 1206, 1219], "ζ = 1/2": [45, 48, 55, 60, 61, 69, 73, 75, 83, 85, 87, 90, 90, 100, 101, "…", 1195, 1199, 1201, 1211, 1211]}, "(0, ζ, 0)": {"ζ = 0": [0, 0, 0, 44, 68, 71, 73, 77, 78, 91, 92, 93, 96, 96, 100, 103, 103, "…", 1189, 1196, 1203, 1224, 1228], "ζ = 1/4*": [23, 29, 44, 55, 60, 68, 76, 78, 83, 85, 86, 90, 90, 94, 95, "…", 1191, 1198, 1202, 1224, 1227], "ζ = 1/2": [40, 40, 51, 51, 65, 65, 77, 77, 84, 84, 90, 90, 93, 93, 100, 100, 102, 102, 108, 108, 110, 110, 121, 121, 125, 125, 129, 129, 135, 135, "…", 1159, 1159, 1173, 1173, 1192, 1192, 1200, 1200, 1226, 1226]}, "(0, 0, ζ)": {"ζ = 0": [0, 0, 0, 44, 68, 73, 76, 77, 78, 91, 92, 93, 94, 96, 100, 103, 106, "…", 1189, 1196, 1203, 1223, 1224], "ζ = 1/4*": [30, 35, 52, 53, 71, 71, 75, 78, 78, 85, 88, 91, 93, 95, 98, "…", 1196, 1197, 1207, 1220, 1221], "ζ = 1/2": [51, 51, 61, 61, 73, 73, 77, 77, 80, 80, 91, 91, 95, 95, 102, 102, 107, 107, 112, 112, 116, 116, 117, 117, 126, 126, 130, 130, 134, 134, "…", 1166, 1166, 1170, 1170, 1200, 1200, 1205, 1205, 1216, 1216]}}, "density_of_states": {"bin_width_cm-1": 100, "percent_of_modes": [9, 26, 17, 3, 10, 1, 13, 0, 0, 2, 6, 9, 2]}, "mean_frequency_cm-1": 453, "mean_frequency_by_element_cm-1": {"Na": 180, "Mg": 308, "S": 690, "O": 506}, "debye_temperature_of_the_mean_frequency_K": 870, "widest_gap_cm-1": 346, "branch_groups": [{"branches": 90, "range_cm-1": [0, 380], "kinetic_energy_percent": {"O": 45, "Na": 40}}, {"branches": 8, "range_cm-1": [441, 455], "kinetic_energy_percent": {"O": 99}}, {"branches": 8, "range_cm-1": [469, 486], "kinetic_energy_percent": {"O": 98}}, {"branches": 4, "range_cm-1": [594, 604], "kinetic_energy_percent": {"O": 77, "S": 23}}, {"branches": 20, "range_cm-1": [610, 647], "kinetic_energy_percent": {"O": 78, "S": 21}}, {"branches": 4, "range_cm-1": [993, 997], "kinetic_energy_percent": {"O": 98}}, {"branches": 4, "range_cm-1": [1004, 1008], "kinetic_energy_percent": {"O": 99}}, {"branches": 24, "range_cm-1": [1070, 1228], "kinetic_energy_percent": {"O": 56, "S": 44}}], "zero_point_energy_meV_per_atom": 84.3, "vibrational_free_energy_meV_per_atom": {"50 K": 84, "100 K": 82, "200 K": 72, "298 K": 55, "600 K": -31, "1000 K": -197}, "vibrational_entropy_J_per_K_mol_atoms": {"50 K": 1.6, "100 K": 5.9, "200 K": 13.8, "298 K": 20.0, "600 K": 33.7, "1000 K": 45.3}, "isochoric_heat_capacity_J_per_K_mol_atoms": {"50 K": 3.7, "100 K": 8.7, "200 K": 14.1, "298 K": 17.1, "600 K": 21.8, "1000 K": 23.6}, "isochoric_specific_heat_at_298_K_J_per_g_K": 0.847, "mean_on_site_force_constant_N_per_m": {"Na": 51, "Mg": 152, "S": 1270, "O": 366}, "rms_displacement_along_one_axis_at_298_K_Å": {"Na": 0.138, "Mg": 0.091, "S": 0.092, "O": 0.125}, "rms_displacement_along_one_axis_at_0_K_Å": {"Na": 0.07, "Mg": 0.053, "S": 0.044, "O": 0.066}, "rms_displacement_by_axis_at_298_K_Å": {"Na": {"a": 0.14, "b": 0.124, "c": 0.145}, "Mg": {"a": 0.098, "b": 0.086, "c": 0.092}, "S": {"a": 0.095, "b": 0.086, "c": 0.097}, "O": {"a": 0.125, "b": 0.12, "c": 0.128}}}, "structure": {"cell": {"a": 9.725, "b": 9.165, "c": 8.131, "beta": 113.27}, "sites": [["Na", "4e", 0.1128, 0.1354, 0.683], ["Na", "4e", 0.3129, 0.5149, 0.9652], ["Na", "4e", 0.4455, 0.6517, 0.5911], ["Mg", "2a", 0, 0, 0], ["S", "4e", 0.1411, 0.6945, 0.2225], ["S", "4e", 0.339, 0.1481, 0.1532], ["O", "4e", 0.0295, 0.685, 0.6554], ["O", "4e", 0.0988, 0.603, 0.3449], ["O", "4e", 0.135, 0.6035, 0.0697], ["O", "4e", 0.1985, 0.0953, 0.1682], ["O", "4e", 0.2918, 0.7429, 0.8159], ["O", "4e", 0.3328, 0.1911, 0.6396], ["O", "4e", 0.355, 0.0839, 0.9964], ["O", "4e", 0.4648, 0.1033, 0.3202]], "relaxed_in": "r²SCAN", "starting_structure": "a measured one from the Crystallography Open Database"}, "ground_state": {"method": "r²SCAN", "program": "dft", "energy_above_hull_meV_per_atom": 0, "magnetic_order": "none"}, "notes_on_the_results": {"notes": ["The zone's boundary is listed only where a wave doubles the cell. The softest mode there has 48% of its kinetic energy on O, 29% on Na and 19% on S. Na moves furthest."]}, "run_times": {"this_property": ["r²SCAN single point, 377 runs: from 13 s (54 atoms, 32 k-points) to 2.6 min (108 atoms, 16 k-points) on 16 vCPUs, summing to 5.5 h.", "r²SCAN DFPT permittivity and Born charges with their ground state (54 atoms, 16 k-points, further k-points of its own for the field's response): 55 s on 16 vCPUs (Intel Xeon).", "phonopy, phonon spectrum and thermal properties from given force constants (54 atoms): 25 s on 4 vCPUs (AMD EPYC).", "phonopy, phonon density of states from given force constants (54 atoms): 7 s on 4 vCPUs (AMD EPYC).", "phonopy, phonon dispersion from given force constants (54 atoms): 4 s on 4 vCPUs (AMD EPYC).", "Together these used 88 vCPU-hours."]}}